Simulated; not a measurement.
{"formula": "Rh7B3", "space_group": "P6_3mc", "property": "electric field gradients and quadrupole couplings", "method": {"name": "r²SCAN", "program": "dft", "known_error": "In our tests on 74 crystals, 83 quadrupole couplings of various elements lay typically 10% from the measured ones, and within 25% four times in five, though small ones can be far off."}, "notes": ["The gradients are for atoms at rest. Vzz is the tensor's principal value of largest size. A coupling is the size of eQVzz/h, for the isotope's tabulated quadrupole moment Q (Stone, IAEA, INDC(NDS)-0833, 2021). A site's number counts its element's sites in the structure's order."], "caution": "Some of these results are doubtful; see the notes after them.", "structure": {"cell": {"a": 7.451, "c": 4.821}, "sites": [["Rh", "2b", "1/3", "2/3", 0], ["Rh", "6c", 0.1228, 0.8772, 0.1496], ["Rh", "6c", 0.4561, 0.5439, 0.5076], ["B", "6c", 0.189, 0.811, 0.7567]], "relaxed_in": "r²SCAN", "starting_structure": "a calculated one from the Materials Project"}, "values": {"sites": {"Rh1": {"Vzz_1e21_V_per_m2": 0.08, "asymmetry": 0.0}, "Rh2": {"Vzz_1e21_V_per_m2": -1.73, "asymmetry": 0.99}, "Rh3": {"Vzz_1e21_V_per_m2": -1.63, "asymmetry": 0.15}, "B": {"Vzz_1e21_V_per_m2": -0.64, "asymmetry": 0.03, "Vzz_axis": "at 25° to its shortest bond (to Rh)", "isotope": "11B", "quadrupole_coupling_size_MHz": 0.633, "highest_NQR_line_MHz": 0.317}}}, "ground_state": {"method": "r²SCAN", "program": "dft", "energy_above_hull_meV_per_atom": 19, "magnetic_order": "none"}, "notes_on_the_results": {"notes": ["Among the atoms of B, Vzz lies along 6 different directions.", "By Löwdin's projections, B's p orbital along the axis of Vzz holds 0.86 electrons, and the two across it 0.82 each on average. These counts move charge from anions to cations, so they compare only between sites with like neighbours, and to about 0.03 electron. In our tests an imbalance of under 0.2 electron followed the gradient poorly.", "At Rh1, Rh2 and Rh3, a coarser mesh of k-points may change the gradient by up to a quarter, or by 0.04 × 10²¹ V/m² where it is small.", "Where the asymmetry is near 1, Vzz's sign and axis say little."]}, "run_times": {"this_property": ["r²SCAN single point with electric field gradients, 2 runs (20 atoms): 21 s (1,053 k-points) and 21 s (490 k-points) on 16 vCPUs (AMD EPYC).", "r²SCAN single point (20 atoms, 490 k-points): 18 s on 16 vCPUs (AMD EPYC).", "Together these used 16 vCPU-minutes."]}}